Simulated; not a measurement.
{"formula": "CaPdP2O7", "space_group": "Imma", "property": "point defect", "of": {"defect": "interstitial O"}, "method": {"name": "HSE06 supercell at one k-point, with the atoms held where r²SCAN left them after a search in PBEsol, and corrected for its size", "program": "VASP 6.6.1, with our DFT code for the band gap and the permittivities, and pydefect 0.10.1 for the correction"}, "notes": ["Charges from 0 to −2 were calculated, in a supercell of 110 atoms whose images lie 11.5 Å apart. There, at one mean-value k-point, away from Γ, VASP relaxed twelve defect structures with PBEsol, and then, with r²SCAN, the best at each charge that the defect held. A relaxation stops, often at its first step in the second functional, once it is predicted to gain under 4 meV more in the first or 8 meV in the second, and that gain is counted. One that runs out of steps may have up to 50 meV left. The size correction (after Kumagai and Oba) uses a static permittivity of 6.6 to 15.7 by axis.", "Each charge's spin was chosen at a k-point that splits degenerate levels, and in PBEsol unless another came close there, so a higher one may be the true one. Only its likeliest places were calculated, so a lower one may have been missed. Only the nearest neighbours are listed, so longer bonds may be left out."], "caution": "Some of these results are doubtful; see the notes after them.", "structure": {"cell": {"a": 5.873, "b": 12.963, "c": 7.26}, "sites": [["Ca", "4a", 0, 0, 0], ["Pd", "4c", 0.25, 0.25, 0.25], ["P", "8h", 0, 0.1398, 0.5616], ["O", "4e", 0, 0.25, 0.6632], ["O", "8h", 0, 0.0574, 0.7031], ["O", "16j", 0.2192, 0.1374, 0.4434]], "relaxed_in": "r²SCAN", "starting_structure": "a calculated one from the Materials Cloud three-dimensional crystals database, as copied in the data set Massive Atomic Diversity"}, "values": {"host_band_gap_eV": 2.37, "stable_charges": [0, -1], "further_charges_may_be_stable": true, "transition_levels": [{"charges": "0/-1", "above_valence_band_eV": 0.67, "below_conduction_band_eV": 1.71}]}, "ground_state": {"method": "r²SCAN", "program": "our DFT code", "energy_above_hull_meV_per_atom": 0, "magnetic_order": "none"}, "notes_on_the_results": {"notes": ["VASP then ran HSE06 on three of the defect's structures and on the perfect cell, with the atoms held. Those are the states that were stable in r²SCAN or might become so, and the hybrid hasn't tested any other charge. The valence-band top is the perfect cell's highest level, moved by r²SCAN's step from its k-point to the true top, and the gap of 2.4 eV is HSE06's by our DFT code.", "As the Fermi level rises through the gap, the defect's charge goes from 0 to −1. (0/−1) lies 0.67 eV above the valence-band top and 1.71 eV below the conduction-band bottom. No positive state was found to be stable in the gap.", "Counting from the valence-band top, the study from r²SCAN's energies, in the same gap, has (0/−1) at 1.06 eV. Not all of that study's levels are settled.", "At a charge of −1, with three unpaired electrons and 72% of the atoms' spin on two Pd, it has 2 Pd at 1.92 Å and 1 Ca at 2.50 Å. At a charge of 0, with two unpaired electrons and 68% of the atoms' spin on two Pd, it has 2 Pd at 1.89 Å.", "At a charge of −2, HSE06 leaves a force of 0.8 eV/Å, net of any in the perfect cell, on an atom of a localised state that misses being stable by 0.12 eV, so that state might gain up to some tenths of an eV by relaxing.", "This method has missed carriers that trap themselves on low-spin Co in its oxides, so it may miss one on Pd here, and a level near a band edge may in truth be deeper. No run was made at a positive charge, since the search stops where PBEsol shows no level of the defect's own for more holes, so such a state isn't ruled out. Not every starting structure settled in the search for a distortion that traps a hole at a charge of −2, so a lower state at a charge of −1 may have been missed.", "The remaining notes are on the crystal's structure and ground state.", "In our tests on compounds of Rh, Ir, Pd, Pt or Au with oxygen or a halogen, so narrow a gap in r²SCAN was typically 45 to 65% narrower than HSE06's, which may itself be too wide."], "on_the_method": {"known_error": "This sort of defect wasn't checked systematically, but donors' levels deeper than 0.1 eV were 0.3 eV from measured ones on average, and anion vacancies' 0.5 eV."}}, "run_times": {"this_property": ["Our DFT code, r²SCAN single point (22 atoms, 32 k-points): 9 s on 4 vCPUs (AMD EPYC).", "Our DFT code, HSE06 single point with band energies (22 atoms, 75 k-points, bands at 2 k-points): 2.6 min on 16 vCPUs (AMD EPYC).", "Our DFT code, r²SCAN single point with band energies (22 atoms, 75 k-points, bands at 4 k-points): 14 s on 4 vCPUs (AMD EPYC).", "Our DFT code, r²SCAN DFPT Γ-point phonons, permittivity and Born charges with their ground state (22 atoms, 135 k-points, further k-points of its own for the field's response): 3.1 min on 16 vCPUs (AMD EPYC).", "pydefect, finite-size charge corrections, 11 runs: 2 to 3 s each on 4 vCPUs, summing to 25 s.", "Its runs, timed or not, include those on the perfect crystal, and the semilocal search for the defect's structures."]}}